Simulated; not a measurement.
{"formula": "BiGaTeO6", "space_group": "P312", "property": "surface energy and band edges", "of": {"face": "(0 0 0 1)", "termination": "half a plane of Bi, with 3 O at 1.43 Å beneath it as cut"}, "method": {"name": "r²SCAN on a slab, with HSE06 for the band edges that are marked so", "program": "dft", "known_error": "In our tests on ten faces, ionisation energies were on average 0.4 eV off in HSE06 and 0.8 in r²SCAN, and up to 1.1 and 1.7 too low (MgO), and seven faces' affinities 0.3 and 0.4 eV off on average, and up to 0.9 and 1.2; the surface energy is untested."}, "notes": ["The cut leaves half of one plane on each side, and a face that ends in a whole plane can have very different values.", "The cut breaks 13.0 Bi–O (2.39 Å) bonds per nm², for the two new faces together.", "The slab is bare and stoichiometric. A learned potential (PET-OMat) chose its cut and starting positions, from which r²SCAN relaxed it, with its middle held. A reconstruction may have been missed.", "The remaining notes are on the crystal's structure and ground state.", "With spin–orbit coupling a gap in r²SCAN is usually too narrow, so it needn't be nearer the real one than the gap without."], "values": {"surface_energy_J_per_m2": 0.77, "ionisation_energy_eV": 5.33, "electron_affinity_eV": 2.49, "ionisation_energy_hse06_eV": 5.79, "electron_affinity_hse06_eV": 2.21, "gap_at_face_eV": 2.84, "tensile_surface_stress_averaged_over_directions_N_per_m": -0.5, "outer_atoms_move_out_from_slab_middle_A": {"Bi": -0.39}}, "structure": {"cell": {"a": 5.163, "c": 5.01}, "sites": [["Bi", "1a", 0, 0, 0], ["Ga", "1d", "1/3", "2/3", 0.5], ["Te", "1f", "2/3", "1/3", 0.5], ["O", "6l", 0.3741, 0.0073, 0.2854]], "relaxed_in": "r²SCAN", "starting_structure": "a calculated one from the Open Quantum Materials Database", "slab": {"atoms": 72, "thickness_A": 20.0, "surface_cell": {"a": 5.16, "b": 8.94, "gamma": 90.0}}}, "ground_state": {"method": "r²SCAN", "program": "dft", "energy_above_hull_meV_per_atom": 0, "magnetic_order": "none"}, "notes_on_the_results": {"notes": ["The values leave out spin–orbit coupling, which takes the crystal's gap from 2.84 to 2.31 eV, and can move both band edges.", "The remaining notes are on the crystal's structure and ground state.", "Without spin–orbit coupling, a wide gap in r²SCAN of an oxide of Bi is typically within about 10% of the measured edge of absorption."]}, "run_times": {"this_property": ["The learned potential PET-OMat, first guess at the structure, which DFT may not use (9 atoms): 8 s on 4 vCPUs (Intel Xeon).", "The learned potential PET-OMat, screening and relaxations of candidate slabs, 4 runs (at most 128 atoms): from 83 s (1 face) to 6.5 min (12 faces) on 16 vCPUs, summing to 11 min.", "r²SCAN single point, 14 runs: from 17 s (54 atoms, 6 k-points, cell with vacuum) to 9.4 min (108 atoms, 55 k-points, cell with vacuum) on 16 vCPUs (AMD EPYC), summing to 20 min.", "r²SCAN single point, 10 runs: from 8 s (9 atoms, 96 k-points) to 5.8 min (9 atoms, 1,760 k-points) on 4 vCPUs (AMD EPYC), summing to 8.8 min.", "r²SCAN relaxation in a fixed cell (27 atoms, 16 k-points, cell with vacuum, 6 steps): 30 s on 4 vCPUs (AMD EPYC 9R45).", "r²SCAN relaxation in a fixed cell, 7 runs (cell with vacuum): from 27 s (45 atoms, 16 k-points, 5 steps) to 53 s (72 atoms, 8 k-points, 5 steps) on 16 vCPUs, summing to 4.5 min.", "r²SCAN single point with band energies, 4 runs (cell with vacuum): from 44 s (45 atoms, 16 k-points, bands at 38 k-points) to 2.0 min (72 atoms, 12 k-points, bands at 22 k-points) on 16 vCPUs (AMD EPYC), summing to 5.1 min.", "r²SCAN single point with band energies, 2 runs (9 atoms, bands at 1 k-point): 9 s (4×4×4 k-mesh) and 10 s (96 k-points) on 4 vCPUs (AMD EPYC).", "HSE06 single point with band energies (9 atoms, 96 k-points, bands at 3 k-points): 19 s on 16 vCPUs (AMD EPYC).", "HSE06 single point, 4 runs (cell with vacuum): from 3.2 min (27 atoms, 9 k-points) to 13 min (54 atoms, 6 k-points) on 16 vCPUs (AMD EPYC), summing to 29 min.", "Together these used 19 vCPU-hours.", "These runs were for 6 cuts of its faces together."]}}